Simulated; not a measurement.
{"formula": "BaCu2Se2", "space_group": "P-3m1", "property": "refractive index and optical absorption", "method": {"name": "r²SCAN by independent particles, moved to HSE06's gap, without excitons, local fields, phonons or spin–orbit coupling", "program": "dft", "known_error": "In our tests on 54 crystals with direct gaps over 1.2 eV, it missed the refractive index measured below the gap by 3% on average, while Abbe numbers were about a quarter too high, and absorption near the edge was often only half the measured."}, "notes": ["The onsets share the error of HSE06's gap. In our tests on 80 compounds of Cu or Ag, HSE06 missed the measured gap by 0.35 eV on average, and was usually too narrow.", "The remaining notes are on the crystal's structure and ground state.", "r²SCAN puts Cu's and Ag's filled d levels too high, so such a compound's gap is typically 0.6 to 1.1 eV too narrow, and can close."], "caution": "Some of these results are doubtful; see the notes after them.", "values": {"refractive_index_at_long_wavelengths": 2.82, "electronic_permittivity": 7.97, "refractive_index_at_589_nm": 3.29, "refractive_index_at_589_nm_by_polarisation": {"across c": 3.19, "along c": 3.47}, "birefringence_at_long_wavelengths": 0.099, "birefringence_at_589_nm": 0.281, "abbe_number": null, "onset_of_direct_absorption_at_1_per_μm_eV": 1.68, "onset_above_band_gap_eV": 0.07, "onset_of_direct_absorption_at_10_per_μm_eV": 2.52, "direct_absorption_at_589_nm_per_μm": 3.8, "efficiency_of_an_ideal_solar_cell_0.5_μm_thick_by_direct_absorption_percent": 27.3}, "structure": {"cell": {"a": 4.228, "c": 7.335}, "sites": [["Ba", "1a", 0, 0, 0], ["Cu", "2d", "1/3", "2/3", 0.3715], ["Se", "2d", "1/3", "2/3", 0.7135]], "relaxed_in": "r²SCAN", "starting_structure": "a calculated one from the Alexandria database"}, "ground_state": {"method": "r²SCAN", "program": "dft", "energy_above_hull_meV_per_atom": 88, "magnetic_order": "none"}, "notes_on_the_results": {"notes": ["Every transition is moved up by 0.68 eV, which makes the least direct gap 1.61 eV, as in HSE06. That is also its band gap.", "The transition across r²SCAN's least direct gap, at Γ, is allowed: its Kane energy 2|p|²/m is 2.76 eV, as a mean over polarisations (4.1 across c and 0.00 along c). That is summed over the 2 transitions within about 0.03 eV of the lowest.", "Some polarisation reaches 1 per μm at 1.65 eV, and at 1.79 eV all of them do, a spread of 0.15 eV. By axis, it is first reached at 1.65 eV across c and 1.79 eV along c.", "Up to 9 eV, the mean ε₂, smoothed by 0.1 eV, has peaks of 8.8 at 3.0 eV, 6.6 at 4.7 eV, 7.2 at 6.3 eV and 8.2 at 8.0 eV.", "Light of 589 nm lies above the direct gap, so the index there is the real part of a complex one, which we haven't tested and which can change fast with the wavelength. The mean index rises by 0.7134 from 656 to 486 nm, for an Abbe number of 3.2, which doesn't count, since the crystal absorbs at or near those wavelengths.", "Sunlight (AM1.5G) offers 25.0 mA/cm² above the band gap of 1.61 eV, of which a film 500 nm thick on a mirror, with no reflection at its front, absorbs 22.6. With only the radiative loss of a perfect absorber with that gap, a film's efficiency would be 27.3%.", "The remaining notes are on the crystal's structure and ground state.", "Another structure of this formula, a measured one (COD 1521194) in space group Pnma, lies 87 meV per atom below the crystal."]}, "run_times": {"this_property": ["HSE06 single point with band energies (5 atoms, 196 k-points, bands at 2 k-points): 32 s on 16 vCPUs (Intel Xeon).", "r²SCAN single point with independent-particle optics (5 atoms, 375 k-points, 67 bands, k·p interpolation between the k-points): 15 s on 4 vCPUs (AMD EPYC).", "r²SCAN single point with independent-particle optics (5 atoms, 375 k-points, 1 k-point for the optics, 13 empty bands): 6 s on 4 vCPUs (AMD EPYC).", "Together these used 9.9 vCPU-minutes."]}}